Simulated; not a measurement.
{"formula": "AgCd3Hf3F20", "space_group": "P6_3/m", "property": "effective masses", "method": {"name": "r²SCAN without spin–orbit coupling or phonons, as the bare bands' conductivity masses, averaged over each edge's carriers at 300 K", "program": "The DFT code and BoltzTraP2 26.3.1", "known_error": "We have no test on magnets, whose masses depend strongly on the functional."}, "notes": ["A carrier's mass is the harmonic mean over directions.", "The distance to the next band is the least at one k-point, among the states within 0.1 eV of the edge.", "The moments are held in their order, which a real crystal may have lost at 300 K. Another order, even of nearly the same energy, can halve or double a heavy mass.", "Values are capped at 50 mₑ. A heavier mass is only rough, and the interpolation's noise can make it far too light.", "The remaining notes are on the crystal's structure and ground state.", "r²SCAN can choose the wrong magnetic order, or give one to a crystal that really has none."], "caution": "Some of these results are doubtful; see the notes after them.", "structure": {"cell": {"a": 10.542, "c": 8.369}, "sites": [["Ag", "2a", 0, 0, 0.25], ["Cd", "6h", 0.1636, 0.4335, 0.25], ["Hf", "6h", 0.4154, 0.2778, 0.25], ["F", "2b", 0, 0, 0], ["F", "2c", "1/3", "2/3", 0.25], ["F", "6h", 0.0346, 0.7997, 0.25], ["F", "6h", 0.0592, 0.5859, 0.25], ["F", "6h", 0.2806, 0.0559, 0.25], ["F", "6h", 0.5504, 0.1843, 0.25], ["F", "12i", 0.1445, 0.4248, 0.5126]], "relaxed_in": "r²SCAN", "starting_structure": "a measured one from the Crystallography Open Database"}, "values": {"electron_mass_mₑ": 1.1, "electron_masses_by_direction_mₑ": {"in the ab plane": "over 50", "along c": 0.37}, "electron_density_of_states_mass_mₑ": 4.5, "effective_density_of_conduction_states_at_300_K_per_cm3": 2.4e+20, "conduction_bottom_at": "A", "distance_to_the_next_conduction_band_of_its_spin_eV": 4.5, "hole_mass_mₑ": 0.62, "hole_masses_by_direction_mₑ": {"in the ab plane": "over 50", "along c": 0.21}, "hole_density_of_states_mass_mₑ": 4.1, "effective_density_of_valence_states_at_300_K_per_cm3": 2.1e+20, "valence_top_at": "H", "distance_to_the_next_valence_band_of_its_spin_eV": 0.18}, "ground_state": {"method": "r²SCAN", "program": "dft", "energy_above_hull_meV_per_atom": 4, "magnetic_order": "antiferromagnetic"}, "notes_on_the_results": {"notes": ["Electrons, whose edge lies at A: 1100 mₑ in the ab plane and 0.37 along c, with a harmonic mean of 1.10. Their density-of-states mass, with all bands and valleys, is 4.52 mₑ. At the edge's own wavevector, the next band of its spin lies 4.83 eV higher. Among the states within 0.1 eV of the edge, that vertical distance falls to about 4.50 eV.", "The valence band comes within 0.02 eV of its top at A too.", "Holes, whose edge lies at H: 13000 mₑ in the ab plane and 0.21 along c, with a harmonic mean of 0.62. Their band comes within 0.02 eV of that edge at A, where the gap counts as direct. Their density-of-states mass, with all bands and valleys, is 4.10 mₑ. At the edge's own wavevector, the next band of its spin lies 0.29 eV lower. Among the states within 0.1 eV of the edge, that vertical distance falls to about 0.18 eV.", "The gap of these bands, 0.95 eV, is well under HSE06's, 2.85, so a light band's mass is probably too light.", "The remaining notes are on the crystal's structure and ground state.", "Without a U, the gap in r²SCAN of a compound with moments on an open d shell can be several times too narrow."]}, "run_times": {"this_property": ["r²SCAN single point with band energies, 11 runs (54 atoms, 80 k-points, spin-polarised): from 1.9 min (bands at 12 k-points) to 15 min (bands at 160 k-points) on 16 vCPUs, summing to 81 min.", "BoltzTraP2, band interpolation and Boltzmann transport (54 atoms, 10 bands, 549 irreducible k-points): 11 s on 4 vCPUs (AMD EPYC).", "Together these used 21 vCPU-hours."]}}